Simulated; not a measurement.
{"film": "amorphous In–Ga–Zn oxide (In:Ga:Zn = 1:3:6)", "defect": "one added H", "method": "Plane-wave PAW DFT in VASP 6.6.1, with the potentials In_d, Ga_d_GW, Zn, O and H, at 450 eV, in a periodic amorphous cell of about 72 metal atoms, made self-consistent at the one k-point (¼, ¼, ¼). Each run begins with a rough one in PBEsol, which in a charged cell gives a BRMIX warning, as it starts from neutral atoms. Every run is a single point at a structure that r²SCAN relaxed in our DFT code, in a cell that a learned potential had quenched. A defect's structure is a minimum from a search about one site. It needn't be the lowest there, nor its charge the stable one. The cell has one defect for about 100 O, and a uniform background cancels any charge. Its O are matched to the perfect film's by the least movement, which also names any vacant site, and a distance from the defect is from the nearest of that site and its H. r²SCAN and LAK are meta-GGAs, and HSE06 is a screened hybrid. A shift is a core electron's binding energy, as XPS sees it, less its element's mean in the perfect cell. An initial-state shift has no hole, and is that of the depth of r²SCAN's 1s level, for the metals too. A shift with the hole comes from the cost in total energy of taking an electron from one atom's O 1s, In 3d, Ga 2p or Zn 2p shell and out of the cell, while the valence electrons relax, without spin, and the atoms and the other core electrons are held. That cost less the 1s level's depth is set against its mean over eight O, or two atoms of that metal, drawn at random from the perfect cell, and the difference is added to the initial-state shift. A defect's cell is aligned with the perfect one on the levels of the half of the atoms that lie furthest from the defect. The atoms described are any hydroxyl's O, the nearest metal to any H on metal and, where electrons are trapped, the nearby metal or pair of metals whose spheres gain most s electrons in r²SCAN. Beside an H, those must also match the metals that hold the electrons in our DFT code. If that leaves no O or no metal, the most changed one is added, which is that within 4 Å whose 1s level the defect moves most, up or down. In, Ga and Zn count as bonded to O within 2.65, 2.35 and 2.5 Å, and to H within 2.45, 2.2 and 2.25, and H to O within 1.3.", "film's_making": "The film is modelled by 8 cubic, periodic and stoichiometric cells of 154 atoms, with no surface and no hydrogen of their own. A learned potential cooled each from a melt, at 10 K/ps from 1,900 to 700 K, at no pressure. r²SCAN relaxed the cells to zero pressure, though a cube keeps a shear stress of about 1 GPa, and aged them: it put a vacancy (neutral, and +2) or a proton at each O, or a hydride beside each metal atom, relaxed, undid that and relaxed again, and kept any form that was over 0.04 eV lower with no O–O or metal–metal bond. A wider search can still find lower ones. A sputtered or ALD film isn't made so, and its structure may differ.", "known_errors": "An initial-state shift can have the wrong sign beside a defect: in our first 450 or so defects, r²SCAN's hole added 0.4 to 1.0 eV at a hydroxyl, and took 0.3 to 1.0 eV from a metal with trapped electrons, 0.2 ± 0.1 from a hydride's metal and 0.1 ± 0.2 from an O beside a vacancy. Beside a charged defect that was alone, with no free carriers, the shifts would be roughly 0.2 eV higher for each positive charge and lower for each negative one, which can be 100% of them, and that isn't added. The few drawn atoms leave the zero of the shifts with a hole unsure by about 0.04 eV, or 8% of a shift of 0.5 eV. In five defects' cells, a cutoff of 600 eV or four k-points moved r²SCAN's shifts by at most 0.01 eV, or 2% of their mean size. Between gases, such shifts were within about 5% of those of PySCF with all electrons, though each metal had only two or three gases. No larger cell was tried, and no second code has repeated a film.", "lab_check": "Against hydroxyls' measured O 1s shifts in eight crystalline hydroxides and oxyhydroxides, r²SCAN's were 14% (0.16 eV) off on average, mostly too small, which passes our bar of 25%. LAK's and HSE06's were 12% off. In amorphous InGaZnO₄, ZnGa₂O₄ and ZnAl₂O₄, seven separations of O 1s from a metal's line, less the same in that metal's own oxide, were 92% (0.23 eV) off in r²SCAN, which misses that bar, though the sources themselves scatter by 0.1 to 0.3 eV. The shifts of metal–metal bonds in GaSe and InSe had the right sign and were 33% too small, but are too few for a test. No shift at a vacancy or a hydride was checked.", "series": "XPS shifts: added H atoms in amorphous In–Ga–Zn oxide (In:Ga:Zn = 1:3:6)", "cell": {"name": "cell 6, site 73", "atoms_with_no_defect": "In7 Ga21 Zn42 O84", "side_Å": 12.43, "film's_density_g/cm³": 5.44}, "charge": "−1", "hydrogen_is": "a hydroxyl", "atoms_within_4_Å_of_the_defect_or_described_below,_by_their_numbers_in_this_cell,_xyz_in_Å": "H 154: 0.00 0.00 0.00; O 73: -0.91 0.36 0.07; O 83: 1.47 -1.12 -0.35; Zn 58: -1.27 0.46 2.01; Ga 15: -2.04 -0.52 -1.21; Ga 16: 2.23 0.38 -1.30; O 139: 0.77 1.06 -2.36; O 143: 2.14 1.67 0.08; Ga 26: 0.55 -2.44 -1.26; O 117: 0.53 0.45 2.73; O 115: -0.82 -1.57 -2.23; Zn 50: 2.21 1.10 1.93; Zn 42: -1.54 2.46 -1.22; O 113: -1.45 -1.42 2.60; Zn 59: 0.52 -1.52 2.98; O 98: -2.48 1.01 -2.08; Zn 49: 0.18 -0.33 -3.46; Zn 54: 3.07 -1.64 0.88; O 106: -3.20 -1.62 -0.40; Ga 19: 1.58 3.40 -0.11; Zn 53: -2.80 -2.18 1.40; O 147: 0.32 3.53 -1.49; O 122: -0.28 -3.81 -0.47; O 85: -3.09 1.10 2.11; O 109: 2.02 -2.44 2.33; Zn 41: 3.96 0.25 -2.90", "about_this_form": ["Its H is bonded as at charge +1, and metals nearby trap the two further electrons. Except in Ga-rich films with no In, such forms nearly always lie over their site's form at +1 in HSE06, even with the Fermi level at the conduction edge."], "atoms": [{"line": "O 1s of atom 73", "is": "a hydroxyl's O", "neighbours_(and_how_many_O_each_metal_has)": "Ga at 1.92 Å (4 O), Zn at 1.98 Å (4 O); H at 0.980 Å", "from_the_defect_Å": 0.98, "in_the_perfect_film": "Ga at 1.87 Å (4 O), Ga at 1.95 Å (4 O), Zn at 1.99 Å (4 O), Zn at 2.33 Å (5 O)", "moved_from_there_Å": 0.34, "initial-state_shift_in_r²SCAN_eV": 0.78, "of_which_the_change_from_the_perfect_film_eV": 0.13, "shift_with_the_hole_eV": {"r²SCAN": 1.48, "LAK": 1.62, "HSE06": 1.51}}, {"line": "Ga 2p of atom 16", "is": "a metal with a share of the trapped electrons", "neighbours": "O at 1.89, 1.93 and 1.94 Å; nearest metal Zn at 2.36 Å", "from_the_defect_Å": 2.61, "in_the_perfect_film": "O at 1.82, 1.83, 1.87 and 1.90 Å; nearest metal Ga at 3.05 Å", "moved_from_there_Å": 1.32, "s_electrons_gained_in_r²SCAN": 0.15, "initial-state_shift_in_r²SCAN_eV": -0.11, "of_which_the_change_from_the_perfect_film_eV": -0.62, "shift_with_the_hole_eV": {"r²SCAN": -0.57, "LAK": -0.6, "HSE06": -0.64}}, {"line": "Zn 2p of atom 41", "is": "a metal with a share of the trapped electrons", "neighbours": "O at 1.99, 2.04 and 2.09 Å; nearest metal Ga at 2.36 Å", "from_the_defect_Å": 4.92, "in_the_perfect_film": "O at 1.91, 1.92, 1.94 and 2.50 Å; nearest metal Zn at 2.98 Å", "moved_from_there_Å": 0.25, "s_electrons_gained_in_r²SCAN": 0.09, "initial-state_shift_in_r²SCAN_eV": 0.54, "of_which_the_change_from_the_perfect_film_eV": 0.11, "shift_with_the_hole_eV": {"r²SCAN": -0.05, "LAK": -0.08, "HSE06": -0.12}}], "other_atoms_within_4_Å": {"columns": "the atom (and its neighbours), its distance from the defect in Å, its initial-state shift in r²SCAN, and the change in that from the perfect film, in eV", "rows": ["O 83 (Ga2Zn) 1.89 0.28 -0.23", "Zn 58 (4 O) 2.42 0.25 -0.01", "Ga 15 (4 O) 2.43 0.04 0.03", "O 139 (Ga2Zn, was Ga2Zn2) 2.70 0.09 -0.96", "O 143 (Ga2Zn) 2.72 0.07 -0.36", "Ga 26 (4 O) 2.80 0.14 -0.02", "O 117 (Zn4) 2.82 0.10 0.03", "O 115 (Ga2Zn2) 2.84 0.72 -0.11", "Zn 50 (4 O) 3.14 -0.10 -0.06", "Zn 42 (4 O, was 5 O) 3.15 0.10 0.14", "O 113 (GaZn3) 3.29 0.16 0.06", "Zn 59 (4 O) 3.38 0.31 0.08", "O 98 (GaZn2) 3.39 -0.29 0.09", "Zn 49 (4 O) 3.48 0.07 -0.28", "Zn 54 (4 O) 3.59 -0.13 -0.11", "O 106 (GaZn2) 3.61 -0.20 0.20", "Ga 19 (4 O) 3.75 -0.11 -0.13", "Zn 53 (4 O) 3.81 -0.14 0.13", "O 147 (InGa2Zn) 3.85 0.64 -0.27", "O 122 (InGaZn) 3.85 -0.48 0.02", "O 85 (Ga2Zn) 3.90 0.63 0.04", "O 109 (GaZn2) 3.93 -0.08 0.07"]}, "initial-state_shifts_in_r²SCAN_of_the_cell's_83_O_other_than_a_hydroxyl's": {"mean_change_from_the_perfect_film_of_the_12_within_4_Å_eV": -0.12, "greatest_eV": {"here": 0.72, "at_the_same_sites_in_the_perfect_film": 1.05}, "number_over_+0.8_eV": {"here": 0, "at_the_same_sites_in_the_perfect_film": 3}}, "rough_addition_to_the_shifts_beside_the_defect_if_it_were_alone,_with_no_background_or_free_carriers,_as_a_point_charge_in_the_film's_calculated_static_permittivity_eV": -0.24, "mean_seconds_for_one_hole_on_16_vCPUs,_with_the_last_two_starting_from_r²SCAN's_orbitals": {"the start in PBEsol": 205, "r²SCAN": 271, "LAK": 344, "HSE06": 2454}, "run_times": ["r²SCAN ground state, with core levels and field gradients, in VASP, 2 runs (154 to 155 atoms): 434 to 485 s each on 16 vCPUs (Intel Xeon).", "single points with a core hole in r²SCAN, then LAK, then HSE06, in VASP, 3 runs (155 atoms): 2,447 to 3,759 s each on 16 vCPUs (AMD EPYC, Intel Xeon).", "LAK ground state, with core levels and field gradients, in VASP (155 atoms): 684 s on 16 vCPUs (Intel Xeon).", "HSE06 ground state, with core levels and field gradients, in VASP (155 atoms): 1,973 s on 16 vCPUs (Intel Xeon)."]}